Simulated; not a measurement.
{"formula": "Cu2SiS3", "space_group": "Cmc2_1", "property": "barrier to an ion's migration", "of": {"ion": "Cu", "charge": 1, "mechanism": "vacancy", "path": "the easiest"}, "method": {"name": "HSE06 in a supercell, on paths from nudged elastic bands in the learned potential PET-MAD", "program": "The DFT code, with UPET 0.3.1 and ASE 3.30 for the paths", "known_error": "In our tests on 21 barriers of charged defects in insulators, nearly all of them vacancies, HSE06 missed the measured one by 0.16 eV on average and was too low in 17, where r²SCAN missed by 0.13 eV."}, "notes": ["The barrier is the least energy, above the lowest form of one isolated vacancy, at which the hops that were found join into an endless path. The energy to make the vacancy, its binding to other defects, and zero-point motion are left out.", "The supercell has 48 atoms and repeats every 8.8 Å, with the crystal's lattice held. The vacancy is made by removing Cu⁺, against a uniform background charge, so no polaron goes with it. The lattice is r²SCAN's, and HSE06's own could give another barrier. The potential has no notion of charge, so its own energies may be those of another charge.", "The potential's own figures and the size corrections come from structures that the learned potential PET-MAD relaxed and DFT didn't. The potential was trained on r²SCAN, and has no notion of charge.", "Each energy has its own size correction, for the strain between the defect and its periodic copies, which the potential finds in a cell of 288 atoms. By a sum over point charges, the charge's interaction with its copies makes the barrier too high by about 0.4 eV divided by the static permittivity, which wasn't calculated.", "HSE06 samples the supercell's whole zone with one special k-point.", "The search follows a limited number of forms and hops, and can miss a lower path.", "Fixed settings of the search for hops, unless a run says otherwise: BFGS relaxes the defect's forms to 0.015 eV/Å or for 150 steps, whichever comes first. Each hop is first relaxed halfway along, in up to 5 of the roomiest ways past the atoms in between. Only hops that may bear on a barrier, and a few more, get a band, by one of those ways. Another way gets one only if its middle lies below that band's top, so a lower way can be missed. A band starts with 5 to 9 images between its ends, and has springs of 1 eV/Å² and the improved tangent. FIRE moves it to 0.3 eV/Å or for 25 steps, and then, with its top image climbing and looser limits for the others, to 0.04 eV/Å or for 80 steps. A band that passes a resting place is split there. A top image that hasn't settled is then moved on its own, by BFGS. A hop is given up if its ends relax to other places, if over 0.12 eV/Å is left on its top image, or if an atom jumps over 2.2 Å between images. In a larger cell BFGS relaxes each form and saddle to 0.01 eV/Å or for 110 steps, with a saddle kept from moving along its band. Any band still running 120 minutes into the search is stopped, and so is any relaxation at 180 minutes.", "Fixed settings of DFT's correction of a hop: it takes up to 10 quasi-Newton steps, which start from the potential's force constants and move no atom over 0.2 Å. They end once the next is predicted to change the energy by under 0.02 eV, or 0.06 after the last that is allowed, and that change is added. A saddle whose first forces reach 0.15 eV/Å (rms) is also tested by a step off it, if any step is left. HSE06 takes its own such steps after the semilocal functional's, from that one's geometry and force constants wherever it has settled the cell.", "The remaining notes are on the crystal's structure and ground state.", "r²SCAN puts Cu's and Ag's filled d levels too high, so such a compound's gap is typically 0.6 to 1.1 eV too narrow, and can close."], "structure": {"cell": {"a": 10.912, "b": 6.351, "c": 6.043}, "sites": [["Cu", "8b", 0.1614, 0.1638, 0], ["Si", "4a", 0, 0.3309, 0.471], ["S", "4a", 0, 0.3448, 0.8429], ["S", "8b", 0.1616, 0.177, 0.375]], "relaxed_in": "r²SCAN", "starting_structure": "a calculated one from the Materials Project"}, "values": {"barrier_eV": 0.64, "path_crosses_the_crystal": "along c", "hops_calculated_in_DFT": [{"between": "two Cu sites", "length_Å": 3.67, "direction": "in the bc plane", "saddle_above_the_lowest_form_eV": 0.64}, {"between": "two Cu sites", "length_Å": 3.72, "direction": "in the ab plane", "saddle_above_the_lowest_form_eV": 0.7}, {"between": "two Cu sites", "length_Å": 3.75, "saddle_above_the_lowest_form_eV": 0.72}], "neighbours_of_the_moving_ion": {"at_the_limiting_saddle": "2 S at 2.15 to 2.19 Å, 2 more S at 2.56 to 2.97 Å and 1 Si at 3.13 Å", "nearest_other_atom_there": "Cu at 2.65 Å", "nearest_S_there_had_they_not_moved": "1.91 to 2.03 Å", "nearest_S_when_it_is_on_its_lattice_site": "4 at 2.27 to 2.31 Å"}, "size_correction_in_the_barrier_eV": -0.04, "by_the_learned_potential_alone": {"barrier_eV": 0.63, "energies_along_the_limiting_hop_without_size_correction_eV": [0.0, 0.15, 0.45, 0.67, 0.59, 0.47, 0.37, 0.15, 0.0], "limiting_hop_bows_by_Å": 0.7}}, "ground_state": {"method": "r²SCAN", "program": "dft", "energy_above_hull_meV_per_atom": 8, "magnetic_order": "none"}, "notes_on_the_results": {"notes": ["For comparison, r²SCAN by the DFT code puts the limiting saddle 0.66 eV above the same form of the vacancy, with the same correction for the cell's size, where HSE06 has 0.64. r²SCAN's forces were already small for the vacancy, which it left as the potential had relaxed it.", "On the vacancy as the potential had relaxed it, HSE06 found forces of 0.27 eV/Å (rms), and took 1 step, which moved atoms by up to 0.05 Å. On the saddle as r²SCAN had relaxed it, HSE06 found forces of 0.24 eV/Å (rms), and took 1 step, which moved atoms by up to 0.07 Å.", "Of 6 candidate hops, the potential has a finished band for 4. With no correction for the cell's size, it has the limiting hop's top at 0.67 eV. The lowest hop that this calculation left to the potential is one of 3.52 Å along a, with its top at 0.66 eV. Those with no finished band include one of 5.09 Å, whose roughly relaxed middle lies at 1.26 eV.", "HSE06's barrier was sought only for the easiest path. In the semilocal functional, the easiest path takes 0.66 eV, and joining hops into one network in all three directions takes 0.72 eV, by a calculation that rests partly on structures which only the potential relaxed.", "In the supercell the potential has 0.67 eV for the saddle that limits its own easiest path, and on the same structures, with no atom moved, a second potential, PET-OMat, has 0.69 eV."]}, "run_times": {"this_property": ["HSE06 single point, 12 runs: from 16 s (12 atoms, 3×3×3 k-mesh) to 43 s (47 atoms, 1 k-point, charged cell) on 16 vCPUs (AMD EPYC), summing to 6.7 min.", "r²SCAN single point, 7 runs: from 9 s (12 atoms, 3×3×3 k-mesh) to 19 s (47 atoms, 1 k-point, charged cell) on 4 vCPUs (AMD EPYC), summing to 93 s.", "The learned potential PET-MAD, relaxations and nudged elastic bands for a vacancy's hops, then single points of the smaller cell in PET-OMat (47 atoms, at least 4 paths, minima and saddles relaxed again with 287 atoms): 93 s on 16 vCPUs (AMD EPYC).", "The learned potential PET-MAD, finite-difference Hessian to precondition DFT's steps, 4 runs (47 atoms): 27 to 39 s each on 4 vCPUs (AMD EPYC), summing to 2.2 min.", "Together these used 2.4 vCPU-hours."]}}